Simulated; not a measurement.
{"formula": "Y3Mg3CuZn2", "space_group": "P-62m", "property": "electron–phonon coupling and superconductivity", "method": {"name": "Harmonic phonons and their coupling to the electrons by linear response in r²SCAN, without spin–orbit coupling, and then the isotropic Eliashberg equations, with an assumed μ* of 0.13, the conventional value (arXiv:cond-mat/9604124), which we take at the phonons' root mean square energy", "program": "dft", "known_error": "In our tests on 39 superconductors it gave 0.3 to 5.5 times the measured transition temperature, and typically 1.3 times, on 20 its λ was typically 1.5 times the value inferred from experiment, and a few metals that hardly superconduct, or don't, got transitions of up to 12 K."}, "notes": ["The mesh of phonons stands for a supercell 12 Å wide. The electrons' smearing of 0.4 eV, with which the phonons were calculated, can hide a weak charge-density wave. For the sums over the Fermi surface, the phonons and their coupling were interpolated onto a much denser mesh.", "Our own script gets the gap at 0 K, which is Δ and not 2Δ, from the isotropic transition by Mitrović's fit, the coherence length from that gap, and the penetration depth from λ and the plasma energy, as means over directions for a crystal without defects."], "caution": "Some of these results are doubtful; see the notes after them.", "values": {"electron_phonon_coupling_lambda": 0.46, "lambda_by_the_element_that_moves": {"Y": 0.21, "Mg": 0.07, "Cu": 0.05, "Zn": 0.12}, "three_lowest_branches_share_of_lambda_percent": 29, "most_strongly_coupled_share_of_the_zone_that_gives_half_of_lambda_percent": 40, "superconducting_temperature_K": 0.58, "superconducting_temperature_at_other_mu_star_K": {"0.10": 1.1, "0.16": 0.26}, "superconducting_temperature_anisotropic_K": 0.64, "superconducting_temperature_by_mcmillans_formula_K": 0.67, "superconducting_temperature_by_allen_and_dynes_formula_K": 0.68, "superconducting_gap_meV": 0.089, "london_penetration_depth_nm": 65, "coherence_length_nm": 620, "sommerfeld_coefficient_with_phonon_enhancement_mJ_per_K2_per_mol_of_formula_units": 24, "states_of_both_spins_at_fermi_level_per_eV_per_atom": 0.78, "plasma_energy_eV": 3.7, "root_mean_square_fermi_speed_1e6_m_per_s": 0.38, "coupling_weighted_logarithmic_mean_phonon_energy_meV": 13, "coupling_weighted_root_mean_square_phonon_energy_meV": 15, "lambda_times_mean_square_phonon_energy_meV2": 110, "phonon_energy_below_which_half_of_lambda_lies_meV": 13, "highest_phonon_energy_meV": 34}, "structure": {"cell": {"a": 7.48, "c": 4.128}, "sites": [["Y", "3f", 0.4089, 0, 0], ["Mg", "3g", 0.7599, 0, 0.5], ["Cu", "1a", 0, 0, 0], ["Zn", "2d", "1/3", "2/3", 0.5]], "relaxed_in": "r²SCAN", "starting_structure": "a calculated one from the Open Quantum Materials Database"}, "ground_state": {"method": "r²SCAN", "program": "dft", "energy_above_hull_meV_per_atom": 0, "magnetic_order": "none"}, "notes_on_the_results": {"notes": ["The anisotropic transition temperature is from equations that let the gap vary over the Fermi surface, and follow the density of states away from the Fermi level. At a quarter of that temperature, the middle 90% of the states at the Fermi level have gaps of 0.074 to 0.115 meV, a spread of 44% of their mean. With a transition under 1 K, that spread is unsure, and isn't among the values.", "With an eighth of the points on the mesh for the Fermi surface, λ comes out within 1%, and the transition within 0.1 K. The full mesh's density of states is within 3% of the converged one. The phonons' own mesh wasn't refined. At q = (0, 0, 0.5) and q = (0.5, 0, 0.5) in the reciprocal axes of the cell that is given, where a distortion would double the primitive cell, the phonons are merely interpolated, so an instability there could be missed."]}, "run_times": {"this_property": ["r²SCAN single point, 2 runs (9 atoms): 13 s (54 k-points) and 38 s (588 k-points) on 4 vCPUs (Intel Xeon).", "r²SCAN relaxation (9 atoms, 225 k-points, 2 steps): 36 s on 4 vCPUs (Intel Xeon).", "r²SCAN DFPT electron–phonon coupling with its ground state, Boltzmann resistivity and Eliashberg equations (9 atoms, 324 k-points, 12-point q-mesh, 6,144-point fine k- and q-mesh): 8.8 min on 60 vCPUs (Intel Xeon).", "Together these used 8.9 vCPU-hours."]}}